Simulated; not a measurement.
{"formula": "MoIr3", "space_group": "Pmmn", "property": "orbital make-up of the electronic states", "method": {"name": "r²SCAN, with Löwdin's projections of the states", "program": "our DFT code", "known_error": "In our tests on 61 crystals, our DFT code and VASP agreed within 0.05 eV on a centre and 1 point on a share nine times in ten, but another choice of orbitals often changes a share by 10 to 60% of itself, and typically moves a centre by 0.1 eV, or by 0.3 for an early metal's d and 0.7 for a metal's p."}, "notes": ["Our DFT code projects the states on free atoms' orbitals, made orthogonal by Löwdin's method, and our own script averages over energy, so counts and shares are approximate.", "A shell's centre is the mean energy of the middle 80% of its filled states, over all its element's atoms, and its marks are the means around their 10% and 90% points. Its count includes its share of the bonds, so a formally empty shell has one too.", "Energies are from the Fermi level, and states are counted down to −12 eV, or −17 for Mo 4d. A shell may have gaps between its marks, so its centre is a mean and needn't be a level. Weight in a distant band can pull a mark far out, and the centre too.", "Densities of states are of both spins, and are converged to about 5%, except beside narrow peaks and in dips. Those at the Fermi level are averaged over about 0.1 eV, so beside a steep edge they take in its tail.", "The rest of the states lies in shells that aren't named, such as most elements' outer s, or in no orbital, as between the atoms. Most metals' empty p shells aren't projected on, so their neighbours' counts and shares take in part of that weight.", "These states are calculated without spin–orbit coupling, which would split Ir 5d."], "values": {"filled_shells": {"Mo 4d": {"electrons_per_atom": 5.2, "centre_eV": -3.67, "lower_mark_eV": -6.9, "upper_mark_eV": -1.2}, "Ir 5d": {"electrons_per_atom": 7.8, "centre_eV": -4.03, "lower_mark_eV": -6.7, "upper_mark_eV": -1.3}}, "states_at_the_fermi_level_per_eV_per_atom": 0.62, "mean_states_per_eV_per_atom_in_ranges_from_the_fermi_level": {"−1.5 to 0 eV": 0.64, "−0.3 to 0 eV": 0.53, "0 to 0.3 eV": 0.87, "0 to 1.5 eV": 0.91}, "shares_at_the_fermi_level_percent": {"Ir 5d": 73, "Mo 4d": 21, "the rest": 6}, "states_at_the_fermi_level_per_eV_per_atom_of_its_element": {"Mo 4d": 0.51, "Ir 5d": 0.61}}, "structure": {"origin_choice": 2, "cell": {"a": 4.359, "b": 5.514, "c": 4.799}, "sites": [["Mo", "2a", 0.25, 0.25, 0.1678], ["Ir", "2b", 0.25, 0.75, 0.1658], ["Ir", "4e", 0.25, 0.0045, 0.6697]], "relaxed_in": "r²SCAN", "starting_structure": "a calculated one from the Alexandria database"}, "ground_state": {"method": "r²SCAN", "program": "our DFT code", "energy_above_hull_meV_per_atom": 29, "magnetic_order": "none"}, "notes_on_the_results": {"notes": ["Within 1.5 eV of the Fermi level the density of states, per eV and atom and averaged over about 0.1 eV, is highest (1.20) at the upper end of that range. Within 1.5 eV of the Fermi level it is lowest (0.44) at −0.85 eV.", "The remaining notes are on the crystal's structure and ground state.", "The crystal lies 29 meV per atom above another structure of this formula, a measured one (COD 1523680) in space group P6_3/mmc."]}, "run_times": {"this_property": ["Our DFT code, r²SCAN single point with density of states (8 atoms, 448 k-points, 2,520-point k-mesh for the density of states): 26 s on 16 vCPUs (Intel Xeon)."]}}